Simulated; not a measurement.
{"formula": "ZnHfCl6", "space_group": "P-31c", "property": "relaxed structure and formation energy", "method": {"name": "r²SCAN+rVV10", "program": "dft", "known_error": "On layered crystals in our tests, it missed measured formation enthalpies by 0.08 eV per atom and volumes by 1.9% on average. Its competing phases and elements may have used any of our builds. Put on one zero, their energies agreed within 0.13 meV per atom in nine of ten, but about one magnetic run in fifty ended in another state."}, "notes": ["The values with spin–orbit coupling rest on a further run, with no atom moved. All the others leave it out.", "The hull is built from a list of measured and predicted phases of these elements, in the same method. Most of those were relaxed by a learned potential and then loosely by DFT, which in a few left the potential's cell as it was.", "In our tests the cohesive energies of 22 transition metals missed by 0.4 eV per atom on average, and a compound carries its elements' errors in proportion.", "Through its 6 Cl, Zn shares edges with 3 Hf. Through its 6 Cl, Hf shares edges with 3 Zn.", "The formation energy is relative to hcp Zn, hcp Hf and Cl₂ molecules.", "The gap of a halide in r²SCAN+rVV10 is typically 25 to 35% too narrow, by our tests."], "values": {"formation_energy_eV_per_atom": -1.889, "energy_above_hull_meV_per_atom": 0, "cohesive_energy_eV_per_atom": 3.92, "band_gap_eV": 4.15, "gap_is_direct": false, "least_direct_gap_eV": 4.18, "density_g_per_cm3": 3.86, "volume_Å3_per_atom": 24.55, "magnetic_order": "none", "formation_energy_with_spin_orbit_eV_per_atom": -1.888, "band_gap_with_spin_orbit_eV": 4.12, "least_direct_gap_with_spin_orbit_eV": 4.14, "dimensions_of_bonding": 2, "is_polar": false, "nearest_neighbours_Å": {"Hf–Cl": 2.45, "Zn–Cl": 2.46}, "neighbours": {"Zn": "6 Cl at 2.46 Å [ZnCl₆ octahedron, angles 86 to 93°]", "Hf": "6 Cl at 2.45 Å [HfCl₆ octahedron, angles 86 to 93°]", "Cl": "1 Hf at 2.45 Å and 1 Zn at 2.46 Å (Hf–Cl–Zn 94°)"}, "shortest_distances_of_other_pairs_Å": {"Zn–Hf": 3.59}, "lowest_mixture_of_other_formulas": [{"formula": "HfCl4", "space_group": "P2/c", "share_of_atoms": 0.625, "formation_energy_eV_per_atom": -2.168, "structure_is_from": "the Materials Project"}, {"formula": "ZnCl2", "space_group": "P4_2/nmc", "share_of_atoms": 0.375, "formation_energy_eV_per_atom": -1.424, "structure_is_from": "the Materials Project"}], "energy_above_that_mixture_meV_per_atom": 0}, "structure": {"cell": {"a": 6.222, "c": 11.717}, "sites": [["Zn", "2a", 0, 0, 0.25], ["Hf", "2c", "1/3", "2/3", 0.25], ["Cl", "12i", 0.0202, 0.3338, 0.1301]], "relaxed_in": "r²SCAN+rVV10", "before_relaxation": {"source": "a calculated one, made by putting other elements into a structure from the Materials Project or the Crystallography Open Database and relaxing it with the learned potential PET-OMat", "space_group": "P-31c", "cell": {"a": 6.383, "c": 13.485}, "sites": [["Zn", "2a", 0, 0, 0.25], ["Hf", "2c", "1/3", "2/3", 0.25], ["Cl", "12i", 0.0337, 0.3367, 0.1445]]}}, "notes_on_the_results": {"notes": ["DFT reaches this structure both by itself and after a learned potential has taken the relaxation's first steps. No distortion of lower symmetry was looked for, except any that an order of spins or orbitals brings, so the crystal may be unstable against one.", "The strongest bonds, judged by their lengths, form layers, and the shortest contact between those is Cl–Cl at 3.66 Å.", "Another structure of this formula, one built by analogy with a form of ZnIrCl₆, in space group C2, lies 1 meV per atom above the crystal, which counts as a tie, and has nearly the same volume.", "No moments survive from a start with parallel spins.", "The band gap is indirect, from a point near k = (0.66, −0.33, 0.14) to Γ. The least direct gap lies at Γ. Here k is in the reciprocal axes of the conventional cell."]}, "run_times": {"relaxation_and_ground_state": ["The learned potential PET-MAD, first guess at the structure, which DFT may not use (16 atoms): 9 s on 4 vCPUs (AMD EPYC).", "r²SCAN+rVV10 single point, 3 runs (16 atoms, 32 k-points): from 7 s to 17 s (spin-polarised) on 4 vCPUs (Intel Xeon 6975P-C), summing to 35 s.", "r²SCAN+rVV10 relaxation (16 atoms, 32 k-points, 7 steps): 9 s on 16 vCPUs (Intel Xeon).", "r²SCAN+rVV10 relaxation, 3 runs (16 atoms): from 13 s (18 k-points, 7 steps) to 22 s (144 k-points, 2 steps) on 4 vCPUs, summing to 48 s.", "r²SCAN+rVV10 single point with band energies, 3 runs (16 atoms, 32 k-points): from 8 s (bands at 12 k-points) to 30 s (bands at 22 k-points) on 4 vCPUs (Intel Xeon), summing to 53 s.", "r²SCAN+rVV10+SOC single point with band energies (16 atoms, 32 k-points, bands at 8 k-points): 32 s on 4 vCPUs (Intel Xeon Platinum 8488C).", "Together these used 14 vCPU-minutes."]}}